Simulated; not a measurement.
{"formula": "ZnIn6Ga", "space_group": "Amm2", "property": "electric field gradients and quadrupole couplings", "method": {"name": "r²SCAN", "program": "dft", "known_error": "In our tests on 74 crystals, 83 quadrupole couplings of various elements lay typically 10% from the measured ones, and within 25% four times in five, though small ones can be far off."}, "notes": ["The gradients are for atoms at rest. Vzz is the tensor's principal value of largest size. A coupling is the size of eQVzz/h, for the isotope's tabulated quadrupole moment Q (Stone, IAEA, INDC(NDS)-0833, 2021). A site's number counts its element's sites in the structure's order.", "Spin–orbit coupling is left out, which can move the gradients at and beside In. In our tests it moved some heavy elements' by next to nothing, and Bi's in Bi₂Se₃ by over half."], "caution": "Some of these results are doubtful; see the notes after them.", "structure": {"cell": {"a": 4.239, "b": 10.209, "c": 8.869}, "sites": [["Zn", "2a", 0, 0, 0], ["In", "2a", 0, 0, 0.4704], ["In", "2b", 0.5, 0, 0.7385], ["In", "4d", 0, 0.2393, 0.2327], ["In", "4e", 0.5, 0.228, 0.9826], ["Ga", "2b", 0.5, 0, 0.2132]], "relaxed_in": "r²SCAN", "starting_structure": "a calculated one from the Alexandria database"}, "values": {"sites": {"Zn": {"Vzz_1e21_V_per_m2": -1.68, "asymmetry": 0.59, "isotope": "67Zn", "quadrupole_coupling_size_MHz": 4.95, "highest_NQR_line_MHz": 1.4}, "In1": {"Vzz_1e21_V_per_m2": -3.85, "asymmetry": 0.8, "isotope": "115In", "quadrupole_coupling_size_MHz": 71.9, "highest_NQR_line_MHz": 11.3}, "In2": {"Vzz_1e21_V_per_m2": -3.39, "asymmetry": 0.72, "isotope": "115In", "quadrupole_coupling_size_MHz": 63.4, "highest_NQR_line_MHz": 10.1}, "In3": {"Vzz_1e21_V_per_m2": 5.51, "asymmetry": 0.21, "isotope": "115In", "quadrupole_coupling_size_MHz": 103, "highest_NQR_line_MHz": 17.1}, "In4": {"Vzz_1e21_V_per_m2": 5.54, "asymmetry": 0.4, "isotope": "115In", "quadrupole_coupling_size_MHz": 103, "highest_NQR_line_MHz": 17.0}, "Ga": {"Vzz_1e21_V_per_m2": 2.63, "asymmetry": 0.37, "Vzz_axis": "along b", "isotope": "69Ga", "quadrupole_coupling_size_MHz": 10.9, "highest_NQR_line_MHz": 5.55}}}, "ground_state": {"method": "r²SCAN", "program": "dft", "energy_above_hull_meV_per_atom": 85, "magnetic_order": "none"}, "notes_on_the_results": {"notes": ["By Löwdin's projections, Ga's p orbital along the axis of Vzz holds 0.56 electrons, and the two across it 0.69 each on average. These counts move charge from anions to cations, so they compare only between sites with like neighbours, and to about 0.03 electron. In our tests an imbalance of under 0.2 electron followed the gradient poorly.", "At Zn, In1, In2, In3 and In4, a coarser mesh of k-points may change the gradient by up to a quarter, or by 0.04 × 10²¹ V/m² where it is small."]}, "run_times": {"this_property": ["r²SCAN single point with electric field gradients, 2 runs (8 atoms): 20 s (980 k-points) and 42 s (2,160 k-points) on 16 vCPUs (AMD EPYC).", "r²SCAN single point (8 atoms, 480 k-points): 48 s on 4 vCPUs (AMD EPYC).", "Together these used 20 vCPU-minutes."]}}